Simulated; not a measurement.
{"formula": "VAsO2Cl", "space_group": "P2_1/m", "property": "orbital make-up of the electronic states", "method": {"name": "r²SCAN+U (U = 1 eV on V), with Löwdin's projections of the states", "program": "our DFT code", "known_error": "In our tests on eleven compounds of Cr to Ni, VASP's U, which acts on other orbitals than our DFT code's, gave the d states 1 to 9 points more of the valence edge, in one made the lowest empty state another band's, and moved the d states' centre up by up to 0.4 eV and the anion's p down by up to 0.6 in the five where those were compared, while another choice of orbitals often changes a share by 10 to 60% of itself."}, "notes": ["Our DFT code projects the states on free atoms' orbitals, made orthogonal by Löwdin's method, and our own script averages over energy, so counts and shares are approximate.", "A shell's centre is the mean energy of the middle 80% of its filled states, over all its element's atoms, and its marks are the means around their 10% and 90% points. Its count includes its share of the bonds, so a formally empty shell has one too.", "What a shell has below the lowest energy that is counted, as in the 2s bands of N, O and F, is left out, so its count can be short.", "Energies are from the valence-band top, and states are counted down to −12 eV, or −17 for As 4s. A shell may have gaps between its marks, so its centre is a mean and needn't be a level. Weight in a distant band can pull a mark far out, and the centre too.", "The U lowers the filled states of the shell that it acts on and raises the empty ones, so these figures depend on its size.", "The shares of the highest filled and the lowest empty state are means over any states that are degenerate with them. Those within 0.3 eV can differ, since a flatter band nearby can outweigh that state.", "The rest of the states lies in shells that aren't named, such as most elements' outer s, or in no orbital, as between the atoms. Most metals' empty p shells aren't projected on, so their neighbours' counts and shares take in part of that weight.", "The remaining notes are on the crystal's structure and ground state.", "In our tests on oxides, the gap in r²SCAN with a U missed measured ones by 0.5 eV on average, and was about as often too wide as too narrow.", "r²SCAN+U can choose the wrong magnetic order, or give one to a crystal that really has none."], "values": {"filled_shells": {"V 3d": {"electrons_per_atom": 3.5, "centre_eV": -0.89, "lower_mark_eV": -4.6, "upper_mark_eV": -0.2}, "As 4s": {"electrons_per_atom": 1.5, "centre_eV": -8.42, "lower_mark_eV": -12.2, "upper_mark_eV": -1.8}, "As 4p": {"electrons_per_atom": 1.7, "centre_eV": -5.19, "lower_mark_eV": -8.0, "upper_mark_eV": -1.7}, "O 2p": {"electrons_per_atom": 4.8, "centre_eV": -4.77, "lower_mark_eV": -7.9, "upper_mark_eV": -2.5}, "Cl 3p": {"electrons_per_atom": 5.5, "centre_eV": -4.34, "lower_mark_eV": -5.7, "upper_mark_eV": -3.1}}, "shares_within_0.3_eV_of_the_valence_band_top_percent": {"V 3d": 86, "O 2p": 7, "Cl 3p": 4, "As 4p": 1, "As 4s": 1, "the rest": 1}, "shares_within_0.3_eV_of_the_conduction_band_bottom_percent": {"V 3d": 71, "As 4p": 12, "O 2p": 3, "Cl 3p": 3, "As 4s": 1, "the rest": 10}, "shares_of_the_highest_filled_state_percent": {"V 3d": 76, "O 2p": 12, "Cl 3p": 7, "As 4s": 2, "As 4p": 2, "the rest": 1}, "shares_of_the_lowest_empty_state_percent": {"V 3d": 56, "As 4p": 20, "O 2p": 7, "As 4s": 4, "the rest": 12}}, "structure": {"cell": {"a": 5.912, "b": 3.748, "c": 7.212, "beta": 105.56}, "sites": [["V", "2e", 0.2066, 0.25, 0.4759], ["As", "2e", 0.1486, 0.25, 0.9072], ["O", "2e", 0.9519, 0.25, 0.0718], ["O", "2e", 0.9703, 0.25, 0.6574], ["Cl", "2e", 0.5469, 0.25, 0.3231]], "relaxed_in": "r²SCAN+U (U = 1 eV on V)", "starting_structure": "a calculated one from the Open Quantum Materials Database"}, "ground_state": {"method": "r²SCAN+U", "program": "our DFT code", "energy_above_hull_meV_per_atom": 193, "magnetic_order": "antiferromagnetic"}, "run_times": {"this_property": ["Our DFT code, r²SCAN+U single point with density of states (20 atoms, 84 k-points, 630-point k-mesh for the density of states, spin-polarised): 1.7 min on 16 vCPUs (Intel Xeon)."]}}